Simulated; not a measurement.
{"material": "amorphous Hf₆₄Sc₂₈Zr₈ oxynitride with 22% N", "nominal_atomic_percent": {"Hf": 23.92, "N": 13.78, "O": 48.85, "Sc": 10.46, "Zr": 2.99}, "how_its_cells_were_made": "The learned potential PET-MAD-S 1.6 cooled 6 melts of about 99 atoms (starting temperature 4100 to 4400 K) at 91 to 280 K/ps, with its pressure corrected to DFT's, to 45% of their starting temperature, and then to 300 K in a few ps. VASP, in r²SCAN+rVV10 without spin, then relaxed each glass's atoms and volume at 0 K. Springs kept the hot anions from pairing. So fast a quench leaves more disorder than a real glass has, and the composition may really crystallise or unmix.", "cell": "Number 6 of 6. One cell's values scatter about the glass's.", "atoms_in_the_cell": {"Hf": 24, "N": 14, "O": 48, "Sc": 10, "Zr": 3}, "structure": {"method": "A learned potential's quench, last relaxed in r²SCAN+rVV10 by our DFT code.", "cubic_cell_side_angstrom": 10.729, "positions_angstrom": {"Hf": [[2.22, 0.37, 2.58], [2.33, 7.41, 3.51], [0.41, 6.07, 1.44], [2.42, 0.05, 10.04], [7.7, 6.89, 1.77], [10.14, 9.51, 2.14], [5.67, 7.04, 4.58], [4.94, 9.48, 2.34], [7.49, 9.6, 10.61], [0.47, 4.84, 5.79], [4.65, 1.83, 0.97], [4.39, 5.66, 1.47], [0.0, 7.72, 6.48], [1.98, 7.09, 9.15], [4.88, 3.13, 8.78], [9.49, 6.44, 9.62], [8.87, 2.3, 5.3], [9.54, 3.73, 2.56], [7.68, 5.27, 7.25], [3.19, 2.49, 5.82], [8.09, 9.51, 4.44], [5.45, 6.73, 9.43], [7.35, 8.72, 7.46], [0.38, 2.02, 8.04]], "N": [[0.61, 3.75, 1.66], [2.31, 5.75, 2.21], [0.82, 5.74, 10.23], [7.89, 3.31, 6.67], [3.68, 10.57, 1.06], [9.1, 7.95, 0.27], [6.12, 9.13, 4.25], [9.07, 5.37, 1.44], [9.44, 2.13, 9.2], [2.44, 4.36, 5.18], [6.31, 5.89, 0.45], [7.67, 10.38, 8.65], [10.62, 7.74, 8.52], [10.27, 3.61, 4.48]], "O": [[1.48, 2.19, 9.92], [8.4, 4.8, 9.13], [4.08, 3.78, 10.64], [6.66, 2.73, 9.61], [3.39, 9.91, 8.51], [5.25, 5.16, 5.38], [0.59, 0.12, 9.02], [8.71, 0.07, 3.06], [6.4, 0.43, 0.54], [0.78, 7.96, 2.22], [3.49, 3.72, 7.49], [9.0, 8.84, 6.17], [5.89, 8.7, 9.48], [8.78, 2.48, 1.18], [5.02, 2.39, 4.98], [5.56, 9.57, 6.9], [8.85, 8.16, 3.12], [6.86, 7.04, 6.2], [10.21, 1.13, 6.34], [4.13, 1.39, 9.73], [3.59, 0.03, 5.58], [6.53, 8.6, 1.41], [7.77, 2.79, 3.64], [7.6, 0.52, 5.53], [0.78, 6.78, 4.75], [2.84, 2.24, 1.76], [3.06, 9.35, 3.31], [6.23, 3.0, 1.59], [2.1, 1.72, 4.2], [7.65, 7.1, 8.61], [1.71, 8.78, 10.21], [6.76, 5.89, 3.32], [1.45, 9.13, 6.29], [1.65, 6.33, 7.17], [5.51, 1.55, 7.52], [0.53, 10.31, 3.65], [4.49, 7.31, 2.7], [3.66, 6.5, 10.44], [0.49, 3.86, 7.46], [9.26, 10.52, 0.47], [3.87, 7.18, 7.99], [3.68, 7.35, 5.26], [4.3, 4.19, 2.83], [2.03, 1.4, 7.0], [0.9, 0.1, 1.09], [5.47, 0.66, 3.02], [9.5, 5.97, 6.56], [5.69, 5.07, 8.22]], "Sc": [[5.94, 3.85, 3.87], [7.51, 4.04, 0.16], [2.22, 3.75, 3.14], [1.17, 0.23, 5.53], [3.48, 9.01, 6.69], [10.32, 1.61, 0.17], [10.51, 9.3, 9.79], [7.37, 1.36, 2.15], [1.97, 3.84, 0.08], [5.25, 10.6, 8.72]], "Zr": [[5.52, 0.4, 5.28], [3.59, 5.57, 6.54], [7.8, 1.75, 8.22]]}}, "density": {"method": "The volume that VASP's r²SCAN+rVV10 gave after the learned potential's quench.", "known_error": "It was 4% from the measured density (root mean square) in 45 oxide glasses and dense films.", "g_per_cm3": 8.03}, "thermal_conductivity": {"method": "Calculated by the harmonic theory of Allen and Feldman, in r²SCAN+rVV10 without spin, by our plane-wave PAW DFT code. That relaxed the cell's atoms again at its volume, to 0.003 eV/Å, and found its force constants by perturbation theory, at 500 eV and Γ. They were interpolated to 4×4×4 wavevectors, with the long-ranged forces of the Born charges. A mode's diffusivity sums its couplings to the others by the heat flux, and we gave that sum's delta function a Gaussian's standard deviation of 1.1 meV, which is four spacings of the lower half of the modes. The modes have Bose–Einstein statistics, and the structure is frozen at every temperature. Anharmonicity, the long free paths of sound waves, any electrons' heat and a film's interfaces are left out.", "known_error": "It usually reads low, and it failed its check on films. For about 55 bulk oxide glasses at room temperature, it gave a median 0.8 of the measured value, and 0.65 to 1.1 for eight in ten. About a quarter of those were measured as diffusivities, which we multiplied by our own heat capacities. For 19 oxide and nitride films the median was 0.8 too, but that range was 0.5 to 1.6, and it predicted the changes between one laboratory's films no better than assuming none. In–Zn and In–Ga–Zn oxides read 0.45 to 0.75, and no oxide of Hf or Zr could be checked. Other temperatures are nearly unchecked, and the cold values can be much lower still, as Si₃N₄'s was at 100 K.", "at_300_k_w_per_m_k": 0.85, "along_x_y_and_z_at_300_k_w_per_m_k": [0.839, 0.844, 0.867], "by_temperature_w_per_m_k": {"100 K": 0.417, "150 K": 0.578, "200 K": 0.7, "250 K": 0.788, "300 K": 0.85, "400 K": 0.928, "500 K": 0.972, "600 K": 0.997}}, "dielectric_response": {"method": "Perturbation theory in r²SCAN+rVV10 by our DFT code, on a shifted 2×2×2 mesh, with the ions' part from the harmonic modes at Γ. One soft mode can dominate that part in a cell.", "known_error": "These weren't themselves checked against measurements. In 356 oxide cells both constants were a median 2% above those of a method in VASP, whose static constant erred by about 25% against measured oxides. That one was 1.6 to 1.8 times too high for five of nine films with much La or Zr, and only 0.4 to 0.6 of the four highest measured constants, those of Nb₂O₅, SrTa₂O₆, LaLuO₃ and a bismuth borate.", "electronic_dielectric_constant": 5.16, "static_dielectric_constant": 25.0, "mean_born_charges_e": {"Hf": 4.9, "N": -3.2, "O": -2.65, "Sc": 3.88, "Zr": 5.14}}, "notes_on_the_results": {"remarks": ["1 of the 6 melts showed Bragg peaks at first, and ended amorphous only when cooled again, faster."]}, "run_times": ["r²SCAN+rVV10 relaxation, perturbation theory with a field and Allen–Feldman sums in our DFT code (99 atoms): 833 s on 16 vCPUs (AMD EPYC)."]}